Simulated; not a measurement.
{"formula": "Sr4Bi3", "space_group": "I-43d", "property": "surface energy and work function", "of": {"face": "(1 1 0)", "terminations": ["Bi, with Sr at 0.74 Å beneath it as cut", "Sr, with Bi at 0.15 Å beneath it as cut"]}, "method": {"name": "r²SCAN+rVV10 on a slab", "program": "dft", "known_error": "In our r²SCAN tests, work functions were 0.2 eV too low on average and up to 0.7 (37 faces of 16 crystals), and five elements' mean surface energies within 21% of measurement; compounds' are untested."}, "notes": ["The surface stress is rough: in our test on one face of a metal, it went from 0.8 to 1.9 N/m with the mesh and the thickness.", "The cut breaks 16.6 Sr–Bi (3.39 to 3.61 Å) and 5.5 Sr–Sr (3.87 Å) bonds per nm², for the two new faces together.", "The slab's two sides differ, so its energy and stress are their means, and any pair of numbers is in the order of the terminations.", "The slab is bare and stoichiometric. A learned potential (PET-OMat) chose its cut and starting positions, from which r²SCAN+rVV10 relaxed it, with its middle held. A reconstruction may have been missed, and no other thickness was tried.", "The values leave out spin–orbit coupling.", "The remaining notes are on the crystal's structure and ground state.", "A real form can lie above another if it is made at high pressure or temperature. DFT can also misrank two forms, as r²SCAN puts rutile above anatase, and hcp Co above bcc."], "caution": "Some of these results are doubtful; see the notes after them.", "values": {"mean_surface_energy_J_per_m2": 0.73, "work_function_eV": [4.15, 3.3], "mean_tensile_surface_stress_averaged_over_directions_N_per_m": 0.0, "outer_atoms_move_out_from_slab_middle_A": [{"Bi": 0.27}, {"Sr": -0.16}]}, "structure": {"cell": {"a": 10.104}, "sites": [["Sr", "16c", 0.0731, 0.0731, 0.0731], ["Bi", "12a", 0.375, 0, 0.25]], "relaxed_in": "r²SCAN+rVV10", "starting_structure": "a measured one from the Crystallography Open Database", "slab": {"atoms": 28, "thickness_A": 14.3, "surface_cell": {"a": 8.75, "b": 8.75, "gamma": 109.5}}}, "ground_state": {"method": "r²SCAN+rVV10", "program": "dft", "energy_above_hull_meV_per_atom": 22, "magnetic_order": "none"}, "notes_on_the_results": {"notes": ["Relaxing forms new Bi–Bi bonds of 3.11 Å.", "It moves Bi atoms by up to 1.3 Å, so the values are of a face that has rearranged, and may no longer end as it was cut.", "Another cut of this face gives 0.7 J/m².", "The remaining notes are on the crystal's structure and ground state.", "The crystal lies 22 meV per atom above another structure of this formula, one built by analogy with a form of Sr₄As₃, in space group Pbam.", "Spin–orbit coupling takes the ground state's density of states at the Fermi level from 0.81 to 0.40 per eV per atom. So large a change may come from a sharp peak, and is then unreliable."]}, "run_times": {"this_property": ["The learned potential PET-OMat, first guess at the structure, which DFT may not use (14 atoms): 17 s on 4 vCPUs (Intel Xeon).", "The learned potential PET-OMat, screening and relaxations of candidate slabs, 3 runs (at most 112 atoms): from 53 s (1 face) to 3.7 min (8 faces) on 16 vCPUs (Intel Xeon), summing to 6.3 min.", "r²SCAN+rVV10 relaxation in a fixed cell, 5 runs (cell with vacuum): from 2.3 min (28 atoms, 25 k-points, 5 steps) to 28 min (112 atoms, 6 k-points, 15 steps) on 16 vCPUs (AMD EPYC), summing to 43 min.", "r²SCAN+rVV10 single point, 9 runs: from 66 s (14 atoms, 490 k-points) to 11 min (112 atoms, 12 k-points, cell with vacuum) on 16 vCPUs (AMD EPYC), summing to 32 min.", "r²SCAN+rVV10 single point with band energies (28 atoms, 49 k-points, bands at 20 k-points, cell with vacuum): 3.1 min on 16 vCPUs (AMD EPYC).", "Together these used 22 vCPU-hours.", "These runs were for 5 cuts of its faces together."]}}